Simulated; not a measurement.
{"material": "amorphous Ga₀.₉Zr₀.₁O₁.₅₅ on GaSb", "family": "amorphous insulators on silicon, germanium and other cubic channels", "design": {"channel": "GaSb", "host": "Ga", "guest": "Zr", "share": 0.1, "nitrogen": 0}, "what": "one periodic stack of amorphous Ga₀.₉Zr₀.₁O₁.₅₅ and GaSb(001), with two interfaces", "formula": "Ga112Zr7O122Sb40", "method": "A stack is periodic, with two abrupt interfaces on GaSb(001), and has no native oxide, interlayer, hydrogen or fixed charge. Both of the channel's faces end in Ga. The insulator has just enough extra anions to take the electrons of the faces' cut bonds. The insulator was melted and quenched between the faces by the learned potential PET-MAD, with every mass set to 25 u, under restraints that keep the channel whole, its back bonds free of anions, the anions apart and the film unpolarised. Then r²SCAN relaxed it for up to about eight steps at one k-point, with the channel's inner planes held, and lined up the two sides by the potentials at their atoms. The insulator's edges are medians over 6 cells of the glass alone, which PET-MAD quenched and r²SCAN relaxed. They are from PBE0 with 1/ε∞ of exact exchange, in one snapshot of PET-MAD's zero-point and 300 K vibrations. The channel's edges are HSE06's at r²SCAN's lattice, with the valence edge raised as spin–orbit coupling raises r²SCAN's. The code is our DFT code, but for the channel's lattice and spin–orbit shift and the glass's ε∞, which are VASP's.", "check_against_measurements": {"summary": "This method failed its check, against internal photoemission from one group on 12 channels and photoemission from seven groups on silicon. Between channels, a change in the insulator's conduction edge over the channel's valence edge was 0.68 eV off (root mean square), where 0.5 was allowed and predicting no change gives 0.70. A change of insulator was 0.69 eV off for electrons, against 0.64, and 0.87 for holes, against 0.92. Without silica, both were about twice as far off as predicting no change. Against internal photoemission, the conduction edges of insulators other than silica lay 0.5 eV too low on silicon, on average, and 0.5 eV too high on germanium. Barriers for holes were 0.7 eV too high on average, and Al₂O₃'s and HfO₂'s on silicon 0.9 to 2.3 eV too high. Nine of the alloy channels weren't compared, SiGe among them. The channel's gap, which the barrier for electrons subtracts, is unchecked, as are the density, the permittivity and the bonds.", "properties": {}}, "caveats": ["The potential feels no long-range field, and it sets where the ions near the interface end up, and so the interface's dipole. Melting eight pairs again in r²SCAN moved their mean barriers by up to 0.7 eV, and the standard errors leave that out.", "A stack has a gap if r²SCAN gives it over 0.3 eV at its one k-point. The others are averaged in, and the mean is unsound if they are the majority.", "By our own rule, a cell is partly crystallised if its cations' strongest Bragg peak is over half a perfect crystal's. Glassy ones have 0.15 to 0.4 of it, and some lie between.", "The hybrid's gaps of these glasses can miss those of real films by about 2 eV either way. Silica's is 9.9 eV against a measured 8.9 (Afanas'ev and Stesmans, 2000)."], "this_stack": {"electron_barrier_ev": 0.062, "hole_barrier_ev": 4.349, "r2scan_gap_at_one_k_point_ev": 0.371}, "mean_of_all_stacks": {"electron_barrier_ev": 0.39, "hole_barrier_ev": 4.018, "percent_with_a_gap": 100.0}, "partly_crystallised": false, "strongest_bragg_peak_of_the_cations": 0.206, "mean_atom_of_the_channel_faces": {"bonds_to_insulator_anions": 2.188, "bonds_to_insulator_cations": 0.0, "bonds_along_the_face": 0.0, "share_with_under_four_bonds": 0.0}, "largest_force_left_ev_angstrom": 0.074, "quench_ps": 14.4, "structure_from_learned_potential": {"lattice_angstrom": [[12.272, 0.0, 0.0], [0.0, 12.272, 0.0], [0.0, 0.0, 33.529]], "sites_fractional": [["Ga", 0.0111, 0.9835, 0.4763], ["Ga", 0.2688, 0.2629, 0.4566], ["Ga", 0.0617, 0.5019, 0.4693], ["Ga", 0.2265, 0.7278, 0.4577], ["Ga", 0.5379, 0.015, 0.4628], ["Ga", 0.7339, 0.2166, 0.4544], ["Ga", 0.4651, 0.4761, 0.4589], ["Ga", 0.7272, 0.6989, 0.4511], ["Sb", 0.1296, 0.3727, 0.4106], ["Sb", 0.3861, 0.1186, 0.4158], ["Sb", 0.118, 0.8771, 0.4152], ["Sb", 0.371, 0.6221, 0.4116], ["Sb", 0.6217, 0.3742, 0.4158], ["Sb", 0.8869, 0.1103, 0.4154], ["Sb", 0.6364, 0.8733, 0.4138], ["Sb", 0.8927, 0.6112, 0.4132], ["Ga", 0.9943, 0.2481, 0.3679], ["Ga", 0.2509, 0.9991, 0.369], ["Ga", 0.996, 0.7514, 0.367], ["Ga", 0.2495, 0.4996, 0.3652], ["Ga", 0.5008, 0.2493, 0.3677], ["Ga", 0.7544, 0.0016, 0.367], ["Ga", 0.5011, 0.7533, 0.3682], ["Ga", 0.7538, 0.5012, 0.3682], ["Sb", 0.125, 0.125, 0.3203], ["Sb", 0.375, 0.375, 0.3203], ["Sb", 0.125, 0.625, 0.3203], ["Sb", 0.375, 0.875, 0.3203], ["Sb", 0.625, 0.125, 0.3203], ["Sb", 0.875, 0.375, 0.3203], ["Sb", 0.625, 0.625, 0.3203], ["Sb", 0.875, 0.875, 0.3203], ["Ga", 0.0, 0.0, 0.2745], ["Ga", 0.25, 0.25, 0.2745], ["Ga", 0.0, 0.5, 0.2745], ["Ga", 0.25, 0.75, 0.2745], ["Ga", 0.5, 0.0, 0.2745], ["Ga", 0.75, 0.25, 0.2745], ["Ga", 0.5, 0.5, 0.2745], ["Ga", 0.75, 0.75, 0.2745], ["Sb", 0.125, 0.375, 0.2288], ["Sb", 0.375, 0.125, 0.2288], ["Sb", 0.125, 0.875, 0.2288], ["Sb", 0.375, 0.625, 0.2288], ["Sb", 0.625, 0.375, 0.2288], ["Sb", 0.875, 0.125, 0.2288], ["Sb", 0.625, 0.875, 0.2288], ["Sb", 0.875, 0.625, 0.2288], ["Ga", 0.0, 0.25, 0.183], ["Ga", 0.25, 0.0, 0.183], ["Ga", 0.0, 0.75, 0.183], ["Ga", 0.25, 0.5, 0.183], ["Ga", 0.5, 0.25, 0.183], ["Ga", 0.75, 0.0, 0.183], ["Ga", 0.5, 0.75, 0.183], ["Ga", 0.75, 0.5, 0.183], ["Sb", 0.125, 0.125, 0.1373], ["Sb", 0.375, 0.375, 0.1373], ["Sb", 0.125, 0.625, 0.1373], ["Sb", 0.375, 0.875, 0.1373], ["Sb", 0.625, 0.125, 0.1373], ["Sb", 0.875, 0.375, 0.1373], ["Sb", 0.625, 0.625, 0.1373], ["Sb", 0.875, 0.875, 0.1373], ["Ga", 0.0015, 0.0027, 0.0907], ["Ga", 0.2476, 0.252, 0.0885], ["Ga", 0.0085, 0.4944, 0.0904], ["Ga", 0.2515, 0.7536, 0.0881], ["Ga", 0.509, 0.9971, 0.087], ["Ga", 0.7487, 0.2468, 0.0897], ["Ga", 0.5001, 0.501, 0.0906], ["Ga", 0.7445, 0.7564, 0.0915], ["Sb", 0.1186, 0.3689, 0.0375], ["Sb", 0.3877, 0.1418, 0.0427], ["Sb", 0.1353, 0.8931, 0.0432], ["Sb", 0.3852, 0.6248, 0.0405], ["Sb", 0.6241, 0.3782, 0.0443], ["Sb", 0.875, 0.1232, 0.043], ["Sb", 0.622, 0.8589, 0.039], ["Sb", 0.883, 0.6325, 0.0527], ["Ga", 0.9422, 0.2885, 0.9931], ["Ga", 0.2469, 0.0454, 0.9966], ["Ga", 0.9949, 0.7668, 0.0063], ["Ga", 0.2802, 0.4733, 0.9973], ["Ga", 0.4838, 0.2902, 0.9908], ["Ga", 0.7876, 0.9514, 0.9995], ["Ga", 0.5295, 0.681, 0.9808], ["Ga", 0.7548, 0.5159, 0.0075], ["O", 0.5015, 0.59, 0.8046], ["O", 0.6835, 0.5712, 0.7598], ["Ga", 0.6217, 0.9224, 0.7996], ["Ga", 0.8742, 0.7394, 0.9339], ["O", 0.3824, 0.7785, 0.8085], ["O", 0.5336, 0.114, 0.5769], ["O", 0.724, 0.1777, 0.8993], ["O", 0.0978, 0.8699, 0.865], ["Ga", 0.0469, 0.4384, 0.5572], ["Ga", 0.9829, 0.8984, 0.7076], ["Ga", 0.1267, 0.1252, 0.922], ["O", 0.7973, 0.1722, 0.8076], ["O", 0.5551, 0.2289, 0.9463], ["Ga", 0.6417, 0.6459, 0.8111], ["Ga", 0.7339, 0.7842, 0.6897], ["O", 0.5668, 0.7309, 0.8671], ["Ga", 0.3915, 0.5043, 0.9217], ["Zr", 0.6647, 0.1643, 0.5456], ["Ga", 0.4533, 0.7862, 0.6806], ["Ga", 0.9704, 0.9378, 0.8852], ["Ga", 0.4431, 0.2255, 0.602], ["Ga", 0.4443, 0.4668, 0.8309], ["O", 0.1324, 0.6382, 0.489], ["O", 0.6365, 0.3017, 0.5717], ["O", 0.5653, 0.0871, 0.6926], ["O", 0.5214, 0.4857, 0.6148], ["O", 0.7611, 0.0437, 0.9552], ["Ga", 0.2018, 0.9121, 0.552], ["Ga", 0.5218, 0.39, 0.6595], ["Ga", 0.2014, 0.1554, 0.8399], ["O", 0.9106, 0.41, 0.872], ["O", 0.5441, 0.9149, 0.6168], ["Ga", 0.5778, 0.6125, 0.515], ["Ga", 0.6125, 0.7816, 0.5939], ["Ga", 0.872, 0.4407, 0.9271], ["Ga", 0.077, 0.9395, 0.7821], ["O", 0.184, 0.6744, 0.8096], ["O", 0.7955, 0.2689, 0.5095], ["O", 0.295, 0.7838, 0.6719], ["Ga", 0.8609, 0.5151, 0.8363], ["O", 0.898, 0.6249, 0.6372], ["O", 0.1145, 0.6407, 0.8841], ["Ga", 0.6373, 0.4462, 0.5803], ["O", 0.5263, 0.7304, 0.547], ["O", 0.9271, 0.249, 0.9398], ["Ga", 0.0274, 0.7333, 0.8509], ["Ga", 0.9726, 0.5415, 0.676], ["O", 0.7571, 0.7069, 0.5075], ["O", 0.0051, 0.0325, 0.9261], ["Ga", 0.233, 0.9323, 0.8607], ["Zr", 0.3059, 0.4106, 0.5352], ["Ga", 0.7243, 0.0899, 0.8508], ["O", 0.0413, 0.4283, 0.6462], ["O", 0.1266, 0.8883, 0.7315], ["Ga", 0.4439, 0.9958, 0.5881], ["Ga", 0.4088, 0.5955, 0.6105], ["Ga", 0.0223, 0.2893, 0.6254], ["O", 0.8636, 0.0406, 0.8716], ["Ga", 0.1683, 0.5036, 0.6217], ["O", 0.3493, 0.8984, 0.5664], ["O", 0.3016, 0.5502, 0.6475], ["O", 0.987, 0.2923, 0.5704], ["O", 0.7804, 0.142, 0.7185], ["O", 0.3991, 0.3147, 0.5631], ["O", 0.3524, 0.5986, 0.8732], ["O", 0.4852, 0.3486, 0.8012], ["Zr", 0.3466, 0.6557, 0.7754], ["Ga", 0.785, 0.3581, 0.6575], ["O", 0.353, 0.8613, 0.883], ["Ga", 0.7807, 0.4637, 0.7432], ["Ga", 0.2521, 0.922, 0.6978], ["Ga", 0.4136, 0.9084, 0.9339], ["O", 0.698, 0.3305, 0.7492], ["O", 0.9037, 0.729, 0.5623], ["O", 0.6878, 0.781, 0.7906], ["Ga", 0.8273, 0.8304, 0.5287], ["O", 0.3135, 0.5004, 0.8019], ["Ga", 0.4174, 0.7363, 0.8601], ["O", 0.2364, 0.2285, 0.5099], ["Ga", 0.0588, 0.3716, 0.8821], ["O", 0.6948, 0.5026, 0.5315], ["O", 0.6839, 0.6377, 0.6843], ["O", 0.2315, 0.0677, 0.8852], ["O", 0.1571, 0.9747, 0.5042], ["O", 0.2971, 0.3292, 0.7485], ["O", 0.7437, 0.0324, 0.6411], ["Zr", 0.0662, 0.6103, 0.7677], ["Ga", 0.4232, 0.8245, 0.524], ["Ga", 0.1501, 0.1194, 0.5251], ["Ga", 0.7519, 0.3131, 0.8004], ["O", 0.8065, 0.1074, 0.5649], ["Ga", 0.618, 0.8563, 0.8982], ["O", 0.0389, 0.4477, 0.9306], ["O", 0.1338, 0.4367, 0.5126], ["Ga", 0.445, 0.3541, 0.7486], ["O", 0.0898, 0.5858, 0.5779], ["Ga", 0.8407, 0.0856, 0.7651], ["O", 0.6337, 0.1278, 0.4856], ["Ga", 0.8048, 0.9315, 0.6055], ["O", 0.219, 0.6411, 0.7347], ["Ga", 0.2135, 0.5733, 0.85], ["O", 0.3132, 0.5746, 0.5656], ["Ga", 0.2172, 0.1082, 0.6237], ["O", 0.3018, 0.0769, 0.7279], ["O", 0.168, 0.1522, 0.9721], ["O", 0.4053, 0.9193, 0.7035], ["Zr", 0.6711, 0.6056, 0.9117], ["O", 0.8463, 0.4515, 0.6945], ["O", 0.7227, 0.7685, 0.9204], ["O", 0.6533, 0.9492, 0.853], ["O", 0.762, 0.9687, 0.7832], ["O", 0.5061, 0.4527, 0.7109], ["O", 0.9569, 0.0212, 0.6741], ["Ga", 0.2675, 0.1832, 0.7624], ["O", 0.6917, 0.6449, 0.5877], ["O", 0.952, 0.9182, 0.5946], ["O", 0.9767, 0.8252, 0.7982], ["Ga", 0.6125, 0.9758, 0.6614], ["O", 0.1529, 0.2358, 0.7952], ["O", 0.8541, 0.4163, 0.9824], ["Ga", 0.6295, 0.1014, 0.9364], ["O", 0.9679, 0.0145, 0.7543], ["O", 0.3471, 0.383, 0.4749], ["O", 0.1041, 0.6233, 0.6535], ["O", 0.0069, 0.1247, 0.5071], ["O", 0.2936, 0.7607, 0.5082], ["Zr", 0.6158, 0.3195, 0.8887], ["O", 0.093, 0.4593, 0.7667], ["O", 0.1819, 0.3913, 0.5853], ["Ga", 0.6389, 0.2129, 0.716], ["O", 0.8824, 0.8423, 0.9777], ["O", 0.5051, 0.7944, 0.9442], ["O", 0.6028, 0.8547, 0.6955], ["O", 0.7043, 0.4333, 0.9179], ["Ga", 0.9099, 0.1909, 0.5402], ["O", 0.5465, 0.9849, 0.9212], ["O", 0.3912, 0.3972, 0.9684], ["O", 0.9152, 0.4557, 0.4719], ["O", 0.521, 0.0197, 0.78], ["O", 0.6846, 0.3741, 0.8416], ["Ga", 0.2306, 0.6551, 0.6807], ["O", 0.8404, 0.5932, 0.9234], ["O", 0.467, 0.4126, 0.8825], ["O", 0.5882, 0.1741, 0.8455], ["O", 0.1586, 0.0498, 0.5758], ["O", 0.75, 0.8085, 0.6358], ["Ga", 0.824, 0.4187, 0.5108], ["O", 0.2992, 0.9507, 0.9604], ["O", 0.7196, 0.8827, 0.5636], ["O", 0.6741, 0.6178, 0.9779], ["O", 0.4296, 0.2828, 0.651], ["O", 0.8929, 0.9116, 0.4931], ["O", 0.3435, 0.1629, 0.8122], ["O", 0.3607, 0.1002, 0.6146], ["Zr", 0.0119, 0.7284, 0.6089], ["O", 0.8802, 0.2469, 0.6465], ["O", 0.4696, 0.5071, 0.514], ["Ga", 0.8332, 0.8353, 0.7787], ["Ga", 0.195, 0.6599, 0.5419], ["O", 0.144, 0.7856, 0.5718], ["O", 0.49, 0.9469, 0.5074], ["O", 0.8518, 0.4293, 0.7902], ["O", 0.9186, 0.7962, 0.8851], ["O", 0.0217, 0.6903, 0.9591], ["O", 0.9672, 0.6188, 0.7224], ["Ga", 0.8442, 0.1152, 0.6695], ["O", 0.1871, 0.98, 0.6516], ["O", 0.65, 0.3052, 0.671], ["O", 0.2505, 0.5425, 0.9473], ["Ga", 0.7508, 0.6051, 0.6361], ["O", 0.1073, 0.2289, 0.8804], ["Ga", 0.8095, 0.6148, 0.5503], ["O", 0.8488, 0.8274, 0.7225], ["Ga", 0.4914, 0.1772, 0.805], ["Ga", 0.2003, 0.3858, 0.7914], ["Ga", 0.0452, 0.9636, 0.634], ["O", 0.8974, 0.4884, 0.5529], ["O", 0.5041, 0.2098, 0.7465], ["Ga", 0.5762, 0.5881, 0.7216], ["O", 0.4586, 0.6806, 0.7245], ["Ga", 0.8687, 0.1194, 0.9218], ["O", 0.0244, 0.8245, 0.6597], ["O", 0.1124, 0.1893, 0.6442], ["Ga", 0.4545, 0.0452, 0.7291], ["O", 0.7334, 0.5914, 0.8498], ["O", 0.7436, 0.4587, 0.6205], ["Ga", 0.1047, 0.5837, 0.9347], ["O", 0.1809, 0.006, 0.8126], ["O", 0.1648, 0.4291, 0.8481], ["O", 0.5981, 0.6257, 0.4618], ["O", 0.5121, 0.5824, 0.9352], ["O", 0.4918, 0.7108, 0.6314], ["O", 0.9639, 0.618, 0.8204]]}, "structure_after_r2scan": {"lattice_angstrom": [[12.272, 0.0, 0.0], [0.0, 12.272, 0.0], [0.0, 0.0, 33.529]], "sites_fractional": [["Ga", 0.0, 0.9849, 0.4731], ["Ga", 0.2624, 0.2592, 0.455], ["Ga", 0.0455, 0.4987, 0.4678], ["Ga", 0.2182, 0.7265, 0.4582], ["Ga", 0.5312, 0.0097, 0.46], ["Ga", 0.7264, 0.2175, 0.4544], ["Ga", 0.4559, 0.4729, 0.4587], ["Ga", 0.7216, 0.6995, 0.4518], ["Sb", 0.1267, 0.3722, 0.4105], ["Sb", 0.3822, 0.1171, 0.4153], ["Sb", 0.114, 0.8745, 0.415], ["Sb", 0.3661, 0.623, 0.4127], ["Sb", 0.6168, 0.3742, 0.4167], ["Sb", 0.8822, 0.1144, 0.416], ["Sb", 0.6363, 0.8719, 0.4132], ["Sb", 0.8903, 0.6146, 0.4148], ["Ga", 0.9941, 0.2481, 0.3673], ["Ga", 0.2483, 0.996, 0.3686], ["Ga", 0.9939, 0.749, 0.3666], ["Ga", 0.2483, 0.4989, 0.3651], ["Ga", 0.499, 0.2474, 0.3673], ["Ga", 0.7542, 0.0007, 0.3665], ["Ga", 0.4994, 0.7519, 0.368], ["Ga", 0.754, 0.5006, 0.3687], ["Sb", 0.125, 0.125, 0.3203], ["Sb", 0.375, 0.375, 0.3203], ["Sb", 0.125, 0.625, 0.3203], ["Sb", 0.375, 0.875, 0.3203], ["Sb", 0.625, 0.125, 0.3203], ["Sb", 0.875, 0.375, 0.3203], ["Sb", 0.625, 0.625, 0.3203], ["Sb", 0.875, 0.875, 0.3203], ["Ga", 0.0, 0.0, 0.2745], ["Ga", 0.25, 0.25, 0.2745], ["Ga", 0.0, 0.5, 0.2745], ["Ga", 0.25, 0.75, 0.2745], ["Ga", 0.5, 0.0, 0.2745], ["Ga", 0.75, 0.25, 0.2745], ["Ga", 0.5, 0.5, 0.2745], ["Ga", 0.75, 0.75, 0.2745], ["Sb", 0.125, 0.375, 0.2288], ["Sb", 0.375, 0.125, 0.2288], ["Sb", 0.125, 0.875, 0.2288], ["Sb", 0.375, 0.625, 0.2288], ["Sb", 0.625, 0.375, 0.2288], ["Sb", 0.875, 0.125, 0.2288], ["Sb", 0.625, 0.875, 0.2288], ["Sb", 0.875, 0.625, 0.2288], ["Ga", 0.0, 0.25, 0.183], ["Ga", 0.25, 0.0, 0.183], ["Ga", 0.0, 0.75, 0.183], ["Ga", 0.25, 0.5, 0.183], ["Ga", 0.5, 0.25, 0.183], ["Ga", 0.75, 0.0, 0.183], ["Ga", 0.5, 0.75, 0.183], ["Ga", 0.75, 0.5, 0.183], ["Sb", 0.125, 0.125, 0.1373], ["Sb", 0.375, 0.375, 0.1373], ["Sb", 0.125, 0.625, 0.1373], ["Sb", 0.375, 0.875, 0.1373], ["Sb", 0.625, 0.125, 0.1373], ["Sb", 0.875, 0.375, 0.1373], ["Sb", 0.625, 0.625, 0.1373], ["Sb", 0.875, 0.875, 0.1373], ["Ga", 0.0028, 0.0012, 0.0915], ["Ga", 0.2473, 0.2509, 0.089], ["Ga", 0.0087, 0.4936, 0.0911], ["Ga", 0.2524, 0.7516, 0.0888], ["Ga", 0.5079, 0.9964, 0.0878], ["Ga", 0.7489, 0.2446, 0.0901], ["Ga", 0.4998, 0.5001, 0.0909], ["Ga", 0.7441, 0.7553, 0.0922], ["Sb", 0.1151, 0.3655, 0.0377], ["Sb", 0.385, 0.1375, 0.0427], ["Sb", 0.1327, 0.8879, 0.0438], ["Sb", 0.3822, 0.6207, 0.0399], ["Sb", 0.6213, 0.3736, 0.0447], ["Sb", 0.8742, 0.1181, 0.0432], ["Sb", 0.6174, 0.8548, 0.0389], ["Sb", 0.8801, 0.6288, 0.0532], ["Ga", 0.9405, 0.2828, 0.9944], ["Ga", 0.2423, 0.0356, 0.9986], ["Ga", 0.9914, 0.7629, 0.0077], ["Ga", 0.275, 0.4683, 0.9984], ["Ga", 0.4792, 0.2849, 0.9923], ["Ga", 0.7849, 0.9471, 0.0017], ["Ga", 0.5274, 0.6782, 0.9818], ["Ga", 0.7522, 0.5105, 0.009], ["O", 0.4967, 0.5784, 0.8053], ["O", 0.677, 0.5651, 0.7606], ["Ga", 0.6166, 0.9136, 0.8011], ["Ga", 0.8669, 0.732, 0.9365], ["O", 0.3772, 0.7659, 0.809], ["O", 0.5198, 0.1041, 0.5714], ["O", 0.7184, 0.1705, 0.9013], ["O", 0.0882, 0.8616, 0.865], ["Ga", 0.0323, 0.4381, 0.5564], ["Ga", 0.9766, 0.8928, 0.7086], ["Ga", 0.1219, 0.1177, 0.9244], ["O", 0.7889, 0.1629, 0.8096], ["O", 0.5499, 0.2223, 0.9474], ["Ga", 0.633, 0.6409, 0.8141], ["Ga", 0.7278, 0.7783, 0.6887], ["O", 0.561, 0.723, 0.8658], ["Ga", 0.3876, 0.4954, 0.9236], ["Zr", 0.6529, 0.157, 0.5436], ["Ga", 0.4441, 0.7792, 0.6818], ["Ga", 0.9631, 0.9303, 0.8875], ["Ga", 0.4464, 0.225, 0.599], ["Ga", 0.4407, 0.4564, 0.8323], ["O", 0.125, 0.6363, 0.4893], ["O", 0.605, 0.2905, 0.5747], ["O", 0.5615, 0.0787, 0.6943], ["O", 0.511, 0.4838, 0.6159], ["O", 0.756, 0.0365, 0.9567], ["Ga", 0.1993, 0.9023, 0.5474], ["Ga", 0.5122, 0.3863, 0.6607], ["Ga", 0.1964, 0.1465, 0.8426], ["O", 0.9064, 0.4018, 0.8736], ["O", 0.5384, 0.913, 0.6173], ["Ga", 0.5671, 0.6082, 0.5156], ["Ga", 0.6098, 0.7829, 0.5943], ["Ga", 0.8697, 0.434, 0.929], ["Ga", 0.0694, 0.9297, 0.7844], ["O", 0.1819, 0.6587, 0.8099], ["O", 0.7779, 0.267, 0.5126], ["O", 0.2839, 0.7785, 0.6757], ["Ga", 0.8535, 0.5048, 0.838], ["O", 0.8874, 0.6236, 0.6388], ["O", 0.1068, 0.6356, 0.8853], ["Ga", 0.6214, 0.436, 0.5804], ["O", 0.5214, 0.7278, 0.5477], ["O", 0.9231, 0.243, 0.9407], ["Ga", 0.0143, 0.7248, 0.8532], ["Ga", 0.9622, 0.538, 0.6768], ["O", 0.7561, 0.7051, 0.5083], ["O", 0.9996, 0.026, 0.9276], ["Ga", 0.2249, 0.9221, 0.862], ["Zr", 0.291, 0.4064, 0.5336], ["Ga", 0.7178, 0.0816, 0.8534], ["O", 0.0328, 0.4216, 0.6487], ["O", 0.119, 0.8838, 0.7329], ["Ga", 0.4342, 0.9911, 0.5898], ["Ga", 0.3966, 0.5924, 0.6108], ["Ga", 0.0129, 0.2865, 0.6241], ["O", 0.8573, 0.033, 0.8734], ["Ga", 0.1545, 0.5014, 0.6216], ["O", 0.3452, 0.8938, 0.566], ["O", 0.2879, 0.5464, 0.6472], ["O", 0.9635, 0.2964, 0.5709], ["O", 0.7728, 0.1369, 0.7213], ["O", 0.3778, 0.3121, 0.564], ["O", 0.3467, 0.5899, 0.8738], ["O", 0.4802, 0.3369, 0.8028], ["Zr", 0.34, 0.6423, 0.7765], ["Ga", 0.7748, 0.352, 0.6582], ["O", 0.3455, 0.8527, 0.8837], ["Ga", 0.7722, 0.4557, 0.7448], ["Ga", 0.2452, 0.9197, 0.6992], ["Ga", 0.4075, 0.9028, 0.9348], ["O", 0.689, 0.3232, 0.7512], ["O", 0.8949, 0.7348, 0.5651], ["O", 0.6816, 0.7723, 0.7917], ["Ga", 0.8217, 0.8316, 0.5287], ["O", 0.3121, 0.4853, 0.8014], ["Ga", 0.4105, 0.7281, 0.8612], ["O", 0.2247, 0.227, 0.5081], ["Ga", 0.0545, 0.364, 0.8842], ["O", 0.6806, 0.4974, 0.5333], ["O", 0.6742, 0.6325, 0.6838], ["O", 0.2232, 0.0565, 0.8869], ["O", 0.1467, 0.9717, 0.5013], ["O", 0.2912, 0.3153, 0.7501], ["O", 0.7353, 0.0357, 0.6423], ["Zr", 0.061, 0.5957, 0.7696], ["Ga", 0.4183, 0.8207, 0.5239], ["Ga", 0.1431, 0.1141, 0.5236], ["Ga", 0.744, 0.3041, 0.8023], ["O", 0.7937, 0.1014, 0.5651], ["Ga", 0.6101, 0.847, 0.8999], ["O", 0.0357, 0.4428, 0.9316], ["O", 0.121, 0.4374, 0.5126], ["Ga", 0.4382, 0.345, 0.7504], ["O", 0.0775, 0.5836, 0.579], ["Ga", 0.8336, 0.0778, 0.7674], ["O", 0.6274, 0.1233, 0.4843], ["Ga", 0.7967, 0.9432, 0.6036], ["O", 0.2115, 0.6264, 0.7355], ["Ga", 0.2064, 0.5662, 0.8529], ["O", 0.2998, 0.5703, 0.566], ["Ga", 0.2151, 0.0994, 0.6208], ["O", 0.296, 0.0651, 0.7307], ["O", 0.1659, 0.1445, 0.9737], ["O", 0.4002, 0.9165, 0.7015], ["Zr", 0.6665, 0.5964, 0.9137], ["O", 0.8326, 0.4488, 0.6948], ["O", 0.7164, 0.7597, 0.9212], ["O", 0.6483, 0.9399, 0.8544], ["O", 0.7543, 0.9587, 0.7827], ["O", 0.4966, 0.4461, 0.7126], ["O", 0.9485, 0.022, 0.6795], ["Ga", 0.2618, 0.1708, 0.7653], ["O", 0.6862, 0.6456, 0.5895], ["O", 0.9454, 0.932, 0.5968], ["O", 0.9683, 0.8136, 0.799], ["Ga", 0.6087, 0.9676, 0.6626], ["O", 0.1485, 0.2257, 0.7979], ["O", 0.8514, 0.4096, 0.9836], ["Ga", 0.6241, 0.094, 0.9388], ["O", 0.9611, 0.0075, 0.7582], ["O", 0.3386, 0.3798, 0.4747], ["O", 0.0919, 0.6218, 0.6546], ["O", 0.9971, 0.1232, 0.5089], ["O", 0.2813, 0.7663, 0.5094], ["Zr", 0.6108, 0.3115, 0.8917], ["O", 0.0867, 0.4447, 0.7682], ["O", 0.16, 0.3843, 0.5866], ["Ga", 0.6313, 0.206, 0.7175], ["O", 0.877, 0.8365, 0.9791], ["O", 0.4992, 0.7869, 0.9421], ["O", 0.596, 0.8466, 0.6967], ["O", 0.6988, 0.4256, 0.9197], ["Ga", 0.8975, 0.1882, 0.5406], ["O", 0.5402, 0.9794, 0.9221], ["O", 0.3853, 0.3907, 0.9692], ["O", 0.907, 0.4317, 0.4735], ["O", 0.5149, 0.0093, 0.7813], ["O", 0.6804, 0.3648, 0.844], ["Ga", 0.2194, 0.6491, 0.682], ["O", 0.8365, 0.5855, 0.9245], ["O", 0.4621, 0.404, 0.8838], ["O", 0.5826, 0.1646, 0.8471], ["O", 0.1684, 0.0418, 0.5722], ["O", 0.7389, 0.8184, 0.6359], ["Ga", 0.8094, 0.4177, 0.5118], ["O", 0.2922, 0.9414, 0.9612], ["O", 0.7122, 0.8834, 0.5632], ["O", 0.6704, 0.6111, 0.9784], ["O", 0.4257, 0.2779, 0.6489], ["O", 0.8845, 0.9134, 0.493], ["O", 0.3384, 0.1521, 0.8146], ["O", 0.3595, 0.0998, 0.6165], ["Zr", 0.0049, 0.733, 0.6103], ["O", 0.8731, 0.2435, 0.6484], ["O", 0.4574, 0.5054, 0.514], ["Ga", 0.8259, 0.8257, 0.7786], ["Ga", 0.182, 0.6561, 0.5422], ["O", 0.1342, 0.7834, 0.5716], ["O", 0.4832, 0.9381, 0.5035], ["O", 0.8446, 0.4204, 0.7914], ["O", 0.9102, 0.7895, 0.8873], ["O", 0.0166, 0.685, 0.9603], ["O", 0.961, 0.6076, 0.7246], ["Ga", 0.8355, 0.1132, 0.6721], ["O", 0.1812, 0.981, 0.6536], ["O", 0.6408, 0.3007, 0.673], ["O", 0.2461, 0.5367, 0.9478], ["Ga", 0.742, 0.5931, 0.6366], ["O", 0.1059, 0.2225, 0.8827], ["Ga", 0.8016, 0.6191, 0.5519], ["O", 0.8429, 0.8194, 0.7224], ["Ga", 0.4861, 0.1683, 0.807], ["Ga", 0.1961, 0.3757, 0.7934], ["Ga", 0.0354, 0.9819, 0.6367], ["O", 0.8856, 0.4936, 0.5519], ["O", 0.4969, 0.2002, 0.748], ["Ga", 0.57, 0.5826, 0.7228], ["O", 0.4508, 0.6726, 0.7254], ["Ga", 0.863, 0.1133, 0.924], ["O", 0.0172, 0.8298, 0.6595], ["O", 0.0836, 0.1597, 0.6333], ["Ga", 0.4505, 0.0361, 0.7303], ["O", 0.7276, 0.5827, 0.851], ["O", 0.7319, 0.4486, 0.6197], ["Ga", 0.1004, 0.5794, 0.9366], ["O", 0.1759, 0.996, 0.8137], ["O", 0.1601, 0.4219, 0.8497], ["O", 0.5941, 0.6257, 0.4632], ["O", 0.5077, 0.5762, 0.9357], ["O", 0.4778, 0.7079, 0.6323], ["O", 0.9587, 0.6072, 0.8223]]}, "definitions": "The barrier for holes is the channel's valence edge less the insulator's, and that for electrons is the insulator's conduction edge less the channel's. By our own rule, the glass's valence edge passes over one filled level for every 20 anions, which in oxides usually puts it 0.2 to 0.7 eV under the highest, and with nitrogen can put it further. Its conduction edge passes over up to as many empty levels that are spread over fewer than ten atoms.", "run_times": ["r²SCAN and HSE06 on the channel's crystal in our DFT code (8 atoms): 64 s on 16 vCPUs (AMD EPYC).", "melt, quench and vibrations of the glass with PET-MAD, 6 runs (120 atoms): 2,066 to 2,532 s each on 4 vCPUs (AMD EPYC).", "r²SCAN relaxation of the glass in our DFT code, 6 runs (120 atoms): 149 to 357 s each on 16 vCPUs (AMD EPYC, Intel Xeon).", "levels of the glass in our DFT code, once with HSE06 and twice with dielectric-dependent PBE0, 6 runs (120 atoms): 392 to 522 s each on 16 vCPUs (AMD EPYC).", "melt and quench of the insulator on the channel with PET-MAD, 10 runs (281 atoms): 713 to 1,673 s each on 16 vCPUs (AMD EPYC, Intel Xeon).", "r²SCAN relaxation of the stack in our DFT code, 10 runs (281 atoms): 298 to 769 s each on 16 vCPUs (AMD EPYC, Intel Xeon)."]}